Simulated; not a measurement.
{"formula": "Ti2FePdSb2", "space_group": "I-42d", "property": "a calculation that gave no result", "of": {"calculation": "the phonons' Boltzmann equation", "settings": {"functional": "r2SCAN", "temperature": 300, "grain": 100}}, "method": {"name": "the phonons' Boltzmann equation, for the crystal as relaxed in r²SCAN", "program": "dft"}, "notes": ["The remaining notes are on the crystal's structure and ground state.", "r²SCAN's large moments can open a gap in a chalcogenide or pnictide of Fe, Co or Ni that is really a metal, as FeSe is, though a real gap may also be over twice as wide.", "r²SCAN can choose the wrong magnetic order, or give one to a crystal that really has none."], "structure": {"cell": {"a": 6.061, "c": 11.979}, "sites": [["Ti", "8d", 0.2342, 0.25, 0.125], ["Fe", "4a", 0, 0, 0], ["Pd", "4b", 0, 0, 0.5], ["Sb", "8d", 0.7635, 0.25, 0.125]], "relaxed_in": "r²SCAN", "starting_structure": "a calculated one from the Open Quantum Materials Database"}, "ground_state": {"method": "r²SCAN", "program": "dft", "energy_above_hull_meV_per_atom": 0, "magnetic_order": "ferrimagnetic"}, "notes_on_the_results": {"notes": ["The conductivity isn't settled, since in 2 of the first 2 pairs of displaced supercells the electrons settled with other magnetic moments than the crystal's at rest."]}, "run_times": {"this_calculation": ["Drawing of randomly displaced supercells: 1 s on 4 vCPUs (Intel Xeon).", "r²SCAN single point, 4 runs (spin-polarised): from 2.0 min (36 atoms, 36 k-points) to 2.4 min (60 atoms, 16 k-points) on 16 vCPUs (AMD EPYC), summing to 8.7 min.", "Together these used 2.3 vCPU-hours."]}}